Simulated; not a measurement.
{"material": "amorphous SiO₂/largely crystalline HfO₂ with an oxide layer of 50% Nb and 50% Sn", "family": "dipole layers between amorphous silica and largely crystalline hafnia", "design": {"dopant": "Sn", "codopant": "Nb", "share": 50}, "added_cations_1e14_per_cm2": {"Nb": 3.63, "Sn": 3.63}, "method": "Learned potentials made this structure. NEP89 quenched the two films, and PET-MAD relaxed them, and then, with every mass set to 25 u, melted the middle of the stack at 5000 K, held it at 3200 K for 4.5 ps, cooled it to 1400 K in 9 ps and then to 100 K, and relaxed it. r²SCAN at 500 eV (PAW, Γ point, dipole correction) then relaxed it for up to 12 steps, towards 0.12 eV/Å. Atoms tagged 0 stayed where the potentials put them, and those tagged 2 moved as one body. The undoped stacks' and crystalline oxides' values were calculated beforehand in the DFT code, with the same PAW files. A threshold shift is the vacuum step of a blank, which is the same stack with a layer of HfO₂, less this stack's.", "check_against_measurements": "This method missed its check: for six elements, differences between mean shifts were 0.32 V off, where 0.25 was allowed and predicting no change gives 0.44. That supports a large change's direction, and not its size. The other quantities are unchecked. No measured shift was compared for Nb. No measured shift was compared for Sn.", "limits": "There is no silicon channel, gate metal or fixed charge, and the layer was put at the interface by hand. The potentials have no explicit long-range electrostatics. PET-MAD's energies favour large dipoles more than r²SCAN's do, so it probably exaggerates differences between layers. The slab's free faces can set its gap. The melt's height is fixed by an assumed volume for each oxide, which the added thickness mostly repeats.", "note": "This is one small glass. Its step scatters from glass to glass by 0.6 to 1.2 V, depending on the layer, so only the mean of many is a prediction. A state's shares are as the DFT code divides it among the atoms, and another division would give other shares.", "zero_of_the_shifts": "The blank only adds HfO₂ to HfO₂, which should shift nothing, yet its vacuum step lies 0.26 ± 0.05 V from that of the stack with no layer, for an unknown cause. So the zero of these shifts is unsure by about that much, and those from the blank were mostly more negative than the measured ones. This layer's mean shift is negative from the blank and positive from the stack with no layer, so the calculation doesn't show which way it moves a threshold.", "threshold_shift_of_all_cells_V": {"mean": -0.095, "standard_error": 0.073, "cells": 119, "mean_from_the_stack_with_no_layer": 0.182}, "r2SCAN": {"vacuum_step_hafnia_less_silica_eV": -1.9, "slab_gap_eV": 3.375, "highest_filled_state_shares": {"O": 0.95, "Si": 0.0, "Hf": 0.04, "Sn": 0.0, "Nb": 0.0}, "lowest_empty_state_shares": {"O": 0.36, "Si": 0.0, "Hf": 0.07, "Sn": 0.06, "Nb": 0.51}, "threshold_shift_V": 0.204, "largest_force_left_eV_per_angstrom": 0.102, "dopants": {"Nb": {"effective_coordination_number": 4.78, "oxygen_bond_angstrom": 1.93, "share_of_its_oxygens_on_Si": 0.16, "share_of_its_oxygens_on_Hf": 0.63}, "Sn": {"effective_coordination_number": 4.66, "oxygen_bond_angstrom": 2.019, "share_of_its_oxygens_on_Si": 0.25, "share_of_its_oxygens_on_Hf": 0.56}}, "Si_O_Si_bridges": 45, "oxygens_on_one_Si": 6, "O_O_bonds": 0}, "structure_from_the_learned_potentials": {"cell_angstrom": [10.5, 10.5, 30.0], "elements": "O O O O O Si Si O O O O O O O Si O O Si O O O Si Si Si Si O O Si O O O Si O Si O O O O O O O Si O O O Si O Si O O Si Si O O Si O Si O O Si Si O O O Si O Si O O Si O Si O O O O Hf Hf O Hf Hf O O O O O O O O Hf O O Hf Hf O Hf O Hf Hf O O O Hf O Hf Hf O Hf O Hf O O O O Hf O Hf Hf O Hf O Hf O Hf O O O O O O O O O O O O O O O Hf Hf Hf O O O O O O O Sn Nb O O O Sn O Sn Nb O Nb Sn O O O O O O O Nb O", "tags": "00010000110000011110000101110100111110010010011010111110110100111001111021121221221111122221212221111121122211212212122211121112221211222121211211111111111111111111111111", "positions_angstrom": [[8.595, 2.858, 5.406], [7.49, 2.323, 7.716], [4.572, 2.184, 8.0], [4.496, 5.849, 12.539], [8.938, 7.068, 8.657], [7.246, 3.088, 6.307], [4.482, 1.883, 6.411], [7.182, 4.684, 6.59], [7.779, 3.385, 11.966], [4.436, 0.056, 9.788], [0.291, 10.341, 8.07], [3.583, 8.041, 5.954], [9.866, 8.601, 6.364], [5.073, 6.066, 6.518], [10.054, 2.414, 6.008], [10.025, 4.793, 11.782], [1.951, 5.72, 12.226], [4.82, 1.628, 9.549], [3.785, 2.339, 10.561], [5.875, 2.416, 5.727], [7.478, 7.368, 6.556], [3.532, 6.531, 6.558], [8.811, 2.454, 8.638], [1.857, 8.177, 11.981], [6.568, 6.095, 7.093], [8.984, 3.678, 9.622], [1.791, 0.324, 10.289], [3.875, 2.211, 12.188], [2.935, 6.519, 8.079], [3.378, 4.966, 10.215], [10.207, 0.818, 5.67], [3.209, 9.513, 6.542], [3.086, 3.546, 12.617], [0.553, 10.492, 11.348], [0.438, 7.43, 11.654], [5.218, 0.346, 17.338], [8.962, 1.131, 9.536], [2.65, 5.409, 5.744], [6.499, 6.269, 8.714], [6.3, 1.889, 10.235], [4.184, 0.282, 6.166], [2.167, 3.931, 6.285], [0.942, 5.673, 9.733], [8.343, 9.506, 8.183], [10.048, 2.59, 7.618], [7.674, 6.815, 9.68], [5.407, 2.478, 12.638], [9.527, 10.202, 9.08], [7.811, 5.598, 10.665], [0.786, 3.398, 5.582], [3.332, 4.973, 11.865], [8.822, 0.325, 13.163], [10.08, 9.547, 10.43], [2.741, 8.466, 10.625], [0.627, 5.856, 11.314], [2.064, 4.099, 7.92], [2.989, 9.805, 9.698], [10.08, 0.94, 12.234], [1.741, 9.798, 5.946], [8.663, 4.332, 11.045], [8.673, 8.107, 7.388], [3.147, 9.31, 8.144], [0.177, 6.105, 17.247], [8.174, 6.718, 12.807], [7.551, 8.107, 12.281], [3.262, 2.797, 5.881], [2.335, 5.307, 8.99], [7.429, 8.096, 10.64], [7.453, 0.956, 12.577], [6.745, 2.16, 11.812], [5.365, 6.295, 17.428], [0.245, 10.005, 6.48], [3.917, 2.704, 24.527], [9.759, 2.44, 17.036], [2.305, 2.871, 20.314], [1.476, 2.703, 24.588], [8.84, 0.93, 20.462], [2.625, 4.453, 24.162], [9.125, 7.952, 22.573], [8.669, 7.881, 20.512], [0.036, 6.202, 23.063], [9.166, 9.708, 24.524], [4.266, 2.391, 18.787], [8.933, 4.498, 15.156], [0.255, 9.619, 17.161], [7.752, 9.684, 20.485], [9.112, 0.6, 14.719], [9.165, 2.707, 24.526], [6.724, 2.705, 24.581], [2.624, 0.952, 24.161], [6.405, 0.955, 22.763], [4.923, 6.246, 20.929], [7.871, 4.454, 24.155], [9.432, 4.434, 17.047], [1.475, 9.701, 24.586], [0.038, 2.704, 23.058], [9.128, 0.961, 22.57], [6.382, 9.801, 18.643], [3.617, 1.126, 20.382], [2.102, 7.926, 18.925], [5.508, 0.568, 20.092], [10.217, 2.616, 20.918], [2.624, 7.951, 24.164], [4.489, 8.738, 14.965], [6.241, 2.499, 19.363], [5.286, 6.205, 23.053], [6.401, 4.455, 22.764], [7.872, 7.954, 24.156], [2.661, 0.576, 15.578], [1.073, 9.646, 19.26], [3.877, 0.955, 22.576], [7.746, 5.969, 20.433], [6.725, 6.205, 24.579], [3.918, 9.707, 24.533], [3.564, 7.831, 20.446], [3.876, 7.959, 22.577], [9.015, 4.293, 20.492], [7.874, 0.955, 24.153], [1.153, 0.954, 22.772], [0.04, 9.702, 23.057], [2.341, 0.719, 18.692], [3.864, 4.547, 20.354], [2.868, 5.181, 18.363], [5.287, 2.704, 23.055], [7.644, 1.153, 18.701], [3.392, 0.789, 12.741], [1.879, 2.845, 17.405], [1.151, 4.455, 22.776], [1.477, 6.202, 24.594], [3.92, 6.205, 24.53], [10.315, 9.667, 20.915], [6.725, 9.705, 24.581], [10.33, 0.894, 19.027], [0.08, 4.259, 19.008], [9.122, 4.46, 22.571], [3.873, 4.458, 22.574], [9.166, 6.204, 24.535], [4.933, 2.829, 21.042], [1.153, 7.949, 22.775], [3.659, 1.534, 17.021], [5.286, 9.705, 23.058], [1.037, 6.206, 19.178], [8.1, 9.528, 17.224], [6.402, 7.956, 22.765], [7.267, 7.792, 18.917], [4.9, 8.621, 19.335], [10.244, 6.134, 20.869], [2.424, 6.02, 20.665], [4.398, 3.371, 16.315], [3.12, 9.914, 14.126], [4.838, 7.145, 13.982], [10.043, 7.899, 19.026], [6.026, 8.181, 12.871], [8.101, 6.183, 17.092], [9.512, 7.938, 17.045], [5.586, 4.494, 19.15], [9.329, 0.552, 16.704], [1.024, 2.482, 18.932], [3.526, 6.034, 15.329], [3.996, 5.117, 16.813], [8.194, 6.224, 14.673], [8.545, 9.269, 12.809], [2.889, 8.034, 13.238], [6.214, 6.274, 14.86], [7.685, 2.697, 20.802], [2.686, 9.749, 20.703], [7.981, 4.167, 18.556], [1.268, 9.622, 12.535], [6.836, 5.96, 18.589], [9.334, 7.741, 15.136]]}, "structure_after_r2SCAN": {"cell_angstrom": [10.5, 10.5, 30.0], "elements": "O O O O O Si Si O O O O O O O Si O O Si O O O Si Si Si Si O O Si O O O Si O Si O O O O O O O Si O O O Si O Si O O Si Si O O Si O Si O O Si Si O O O Si O Si O O Si O Si O O O O Hf Hf O Hf Hf O O O O O O O O Hf O O Hf Hf O Hf O Hf Hf O O O Hf O Hf Hf O Hf O Hf O O O O Hf O Hf Hf O Hf O Hf O Hf O O O O O O O O O O O O O O O Hf Hf Hf O O O O O O O Sn Nb O O O Sn O Sn Nb O Nb Sn O O O O O O O Nb O", "tags": "00010000110000011110000101110100111110010010011010111110110100111001111021121221221111122221212221111121122211212212122211121112221211222121211211111111111111111111111111", "positions_angstrom": [[8.595, 2.858, 5.406], [7.49, 2.323, 7.716], [4.572, 2.184, 8.0], [4.542, 5.842, 12.478], [8.938, 7.068, 8.657], [7.246, 3.088, 6.307], [4.482, 1.883, 6.411], [7.182, 4.684, 6.59], [7.878, 3.361, 11.946], [4.502, 0.061, 9.751], [0.291, 10.341, 8.07], [3.583, 8.041, 5.954], [9.866, 8.601, 6.364], [5.073, 6.066, 6.518], [10.054, 2.414, 6.008], [10.033, 4.844, 11.745], [1.962, 5.606, 12.272], [4.884, 1.632, 9.531], [3.871, 2.346, 10.557], [5.875, 2.416, 5.727], [7.478, 7.368, 6.556], [3.532, 6.531, 6.558], [8.811, 2.454, 8.638], [1.958, 8.243, 11.981], [6.568, 6.095, 7.093], [8.978, 3.716, 9.58], [1.846, 0.351, 10.264], [3.999, 2.199, 12.175], [2.935, 6.519, 8.079], [3.374, 4.942, 10.212], [10.207, 0.818, 5.67], [3.209, 9.513, 6.542], [3.187, 3.507, 12.635], [0.615, 10.516, 11.326], [0.574, 7.45, 11.682], [5.636, 0.444, 17.166], [8.973, 1.137, 9.541], [2.65, 5.409, 5.744], [6.499, 6.269, 8.714], [6.366, 1.886, 10.22], [4.184, 0.282, 6.166], [2.167, 3.931, 6.285], [0.966, 5.713, 9.744], [8.343, 9.506, 8.183], [10.048, 2.59, 7.618], [7.678, 6.813, 9.678], [5.518, 2.508, 12.629], [9.527, 10.202, 9.08], [7.759, 5.594, 10.678], [0.786, 3.398, 5.582], [3.36, 4.934, 11.86], [8.922, 0.378, 13.154], [10.124, 9.568, 10.428], [2.84, 8.505, 10.627], [0.685, 5.873, 11.335], [2.064, 4.099, 7.92], [3.045, 9.831, 9.684], [10.164, 0.988, 12.208], [1.741, 9.798, 5.946], [8.683, 4.36, 11.013], [8.673, 8.107, 7.388], [3.147, 9.31, 8.144], [0.553, 6.138, 17.059], [8.361, 6.773, 12.734], [7.707, 8.155, 12.242], [3.262, 2.797, 5.881], [2.335, 5.307, 8.99], [7.522, 8.129, 10.613], [7.528, 0.945, 12.559], [6.834, 2.152, 11.788], [5.718, 6.392, 17.303], [0.245, 10.005, 6.48], [4.274, 2.738, 24.335], [10.212, 2.5, 16.926], [2.666, 2.881, 20.129], [1.832, 2.737, 24.396], [9.228, 0.977, 20.282], [2.982, 4.487, 23.97], [9.482, 7.986, 22.381], [9.041, 7.919, 20.321], [0.393, 6.236, 22.871], [9.522, 9.742, 24.332], [4.614, 2.456, 18.615], [9.168, 4.517, 15.021], [0.548, 9.704, 16.979], [8.131, 9.751, 20.258], [9.196, 0.691, 14.71], [9.522, 2.741, 24.334], [7.08, 2.739, 24.388], [2.981, 0.986, 23.969], [6.762, 0.989, 22.57], [5.289, 6.276, 20.713], [8.228, 4.488, 23.963], [9.819, 4.488, 16.852], [1.832, 9.735, 24.394], [0.395, 2.738, 22.865], [9.484, 0.995, 22.378], [6.743, 9.811, 18.467], [3.993, 1.168, 20.187], [2.466, 7.96, 18.748], [5.918, 0.65, 19.872], [10.578, 2.654, 20.735], [2.981, 7.985, 23.971], [4.68, 8.688, 14.92], [6.615, 2.524, 19.123], [5.643, 6.239, 22.861], [6.757, 4.489, 22.572], [8.228, 7.988, 23.963], [2.96, 0.6, 15.507], [1.456, 9.688, 19.072], [4.234, 0.989, 22.384], [8.121, 5.988, 20.26], [7.081, 6.239, 24.387], [4.274, 9.741, 24.341], [3.909, 7.859, 20.266], [4.233, 7.993, 22.384], [9.39, 4.331, 20.3], [8.231, 0.989, 23.961], [1.51, 0.988, 22.58], [0.397, 9.736, 22.865], [2.724, 0.763, 18.5], [4.224, 4.566, 20.162], [3.26, 5.199, 18.221], [5.644, 2.738, 22.862], [8.093, 1.198, 18.402], [3.607, 0.726, 12.674], [2.296, 2.917, 17.2], [1.508, 4.489, 22.584], [1.834, 6.236, 24.402], [4.277, 6.239, 24.338], [10.678, 9.695, 20.723], [7.082, 9.739, 24.389], [10.715, 0.932, 18.855], [0.474, 4.303, 18.841], [9.479, 4.495, 22.379], [4.23, 4.493, 22.381], [9.522, 6.238, 24.343], [5.308, 2.864, 20.844], [1.51, 7.983, 22.582], [4.068, 1.611, 16.835], [5.643, 9.74, 22.866], [1.404, 6.243, 18.996], [8.406, 9.49, 17.067], [6.759, 7.99, 22.572], [7.584, 7.822, 18.802], [5.235, 8.711, 19.195], [10.602, 6.186, 20.68], [2.776, 6.039, 20.491], [4.846, 3.412, 16.148], [3.353, 9.894, 14.087], [5.012, 7.107, 13.89], [10.397, 7.934, 18.823], [6.176, 8.184, 12.825], [8.448, 6.266, 16.92], [9.886, 7.994, 16.834], [5.959, 4.503, 18.93], [9.539, 0.638, 16.688], [1.409, 2.524, 18.696], [3.76, 6.019, 15.264], [4.401, 5.142, 16.692], [8.407, 6.253, 14.591], [8.678, 9.312, 12.806], [3.009, 8.046, 13.216], [6.414, 6.206, 14.728], [8.052, 2.714, 20.56], [3.029, 9.791, 20.522], [8.375, 4.229, 18.362], [1.358, 9.673, 12.519], [7.202, 5.995, 18.431], [9.681, 7.708, 14.944]]}, "run_times": ["melt and quench of 2 cells with the learned potential PET-MAD, 64 runs (170 atoms): 2,131 to 8,545 s each on 4 vCPUs (AMD EPYC, Intel Xeon).", "r²SCAN relaxation, 128 runs (170 atoms): 104 to 881 s each on 16 vCPUs (AMD EPYC, Intel Xeon).", "HSE06 single point, 3 runs (170 atoms): 659 to 1,040 s each on 16 vCPUs (AMD EPYC, Intel Xeon)."]}